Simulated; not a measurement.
{"formula": "C8H10O3", "space_group": "P2_1", "property": "band gap", "method": {"name": "HSE06, without phonons or spin–orbit coupling, but for the values that name the coupling", "program": "dft", "known_error": ""}, "notes": ["Coordinates of k are in the reciprocal axes of the conventional cell."], "values": {"band_gap_eV": 3.43, "gap_type": "indirect", "valence_top_at": "zone-boundary point k = (0.5, 0, 0)", "conduction_bottom_at": "Γ", "least_direct_gap_eV": 3.79, "least_direct_gap_at": "Γ", "band_gap_with_spin_orbit_eV": 3.43}, "structure": {"cell": {"a": 4.455, "b": 6.734, "c": 11.897, "beta": 89.07}, "sites": [["C", "2a", 0.016, 0, 0.2824], ["C", "2a", 0.1118, 0.0288, 0.3896], ["C", "2a", 0.152, 0.8115, 0.2323], ["C", "2a", 0.1761, 0.6362, 0.7743], ["C", "2a", 0.2365, 0.635, 0.8848], ["C", "2a", 0.2644, 0.7019, 0.3367], ["C", "2a", 0.2899, 0.8644, 0.4251], ["C", "2a", 0.4249, 0.7871, 0.9393], ["H", "2a", 0.068, 0.1595, 0.4398], ["H", "2a", 0.0826, 0.6022, 0.3653], ["H", "2a", 0.1397, 0.5205, 0.9385], ["H", "2a", 0.2011, 0.1511, 0.7895], ["H", "2a", 0.2749, 0.7524, 0.7222], ["H", "2a", 0.282, 0.8801, 0.9936], ["H", "2a", 0.3483, 0.8537, 0.1809], ["H", "2a", 0.4096, 0.2199, 0.0053], ["H", "2a", 0.4422, 0.0071, 0.6152], ["H", "2a", 0.4603, 0.3824, 0.1219], ["O", "2a", 0.0352, 0.1985, 0.8373], ["O", "2a", 0.4366, 0.8443, 0.5117], ["O", "2a", 0.4701, 0.0938, 0.682]], "relaxed_in": "r²SCAN+rVV10", "starting_structure": "a measured one from the Crystallography Open Database"}, "ground_state": {"method": "r²SCAN+rVV10", "program": "dft", "energy_above_hull_meV_per_atom": 221, "band_gap_eV": 2.47, "magnetic_order": "none"}, "notes_on_the_results": {"notes": ["Spin–orbit coupling doesn't change the gap in r²SCAN on this structure, and so is taken not to change HSE06's.", "The remaining notes are on the crystal's structure and ground state.", "Its volume ends 7% smaller than in the measured structure from which it began. The calculation leaves out thermal and zero-point expansion."]}, "run_times": {"this_property": ["HSE06 single point with band energies (42 atoms, 30 k-points, bands at 6 k-points): 28 s on 16 vCPUs (Intel Xeon).", "r²SCAN single point (42 atoms, 30 k-points): 12 s on 4 vCPUs (AMD EPYC).", "r²SCAN single point (42 atoms, 112 k-points): 10 s on 16 vCPUs (AMD EPYC).", "r²SCAN single point with band energies, 3 runs (42 atoms, 30 k-points): from 8 s (bands at 20 k-points) to 32 s (bands at 85 k-points) on 16 vCPUs, summing to 48 s.", "r²SCAN+SOC single point with band energies (42 atoms, 30 k-points, with a search for the band edges over many further k-points): 55 s on 16 vCPUs (AMD EPYC).", "Together these used 38 vCPU-minutes.", "Of these, the runs added for a study of the band edges with spin–orbit coupling (methods run: r²SCAN, r²SCAN+SOC) used 31 vCPU-minutes.", "A calculation may also rest on runs that weren't added for it."]}}